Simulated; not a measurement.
{"formula": "Li2Mo2O5(SeO3)2", "space_group": "Pmn2_1", "property": "relaxed structure and ground state", "method": {"name": "r²SCAN+D4", "program": "dft", "in_general": "The crystal is relaxed with density functional theory in a plane-wave PAW code, using r²SCAN+D4, with spin. That is r²SCAN, a meta-GGA functional, with the D4 correction for dispersion forces. DFT starts from a learned potential's guess (PET-MAD or PET-OMat) where that lies near the starting structure, and from the starting structure too where the guess goes far. A few collinear magnetic orders are tried wherever a moment survives, and the relaxation keeps the starting symmetry unless such an order lowers it. All this is at 0 K, for perfectly ordered crystals, without zero-point energy, spin–orbit coupling or a Hubbard U. D4 adds an attraction between pairs of atoms, whose strength goes by their elements, their numbers of neighbours and their estimated charges, and a term for triples. For many elements the pairs' strength can change abruptly with the number of neighbours, which put steps of up to 40 meV per atom in the energies of their measured crystals as we scaled the cells. Such steps turned up with Be, Na, Mg, K, Ca, Cr, Mn, Fe, Co, Ni, Rb, Sr, Tc, Ru, Pd, In, Sn, Cs, Ba, Eu, Re, Os, Tl and Pb, though seldom with some of them. Smaller ones, of up to about 7 meV per atom, also turned up with some of the other elements, most often Mo and W."}, "values": {"volume_Å3_per_atom": 12.84, "density_g_per_cm3": 4.11, "formation_energy_eV_per_atom": -1.752, "band_gap_eV": 2.69, "least_direct_gap_eV": 2.72, "magnetic_order": "none"}, "structure": {"cell": {"a": 8.252, "b": 16.581, "c": 19.136}, "sites": [["Li", "2a", 0, 0.0032, 0], ["Li", "2a", 0, 0.015, 0.4853], ["Li", "2a", 0, 0.4934, 0.2526], ["Li", "2a", 0, 0.4985, 0.7319], ["Li", "4b", 0.2249, 0.3396, 0.4947], ["Li", "4b", 0.2259, 0.1662, 0.2417], ["Li", "4b", 0.2315, 0.6731, 0.4856], ["Li", "4b", 0.2316, 0.8378, 0.2449], ["Mo", "4b", 0.2023, 0.8621, 0.5701], ["Mo", "4b", 0.2036, 0.8434, 0.063], ["Mo", "4b", 0.2044, 0.0013, 0.8458], ["Mo", "4b", 0.2051, 0.6477, 0.8161], ["Mo", "4b", 0.207, 0.4886, 0.0949], ["Mo", "4b", 0.2079, 0.3503, 0.8121], ["Se", "2a", 0, 0.0113, 0.2212], ["Se", "2a", 0, 0.1721, 0.8805], ["Se", "2a", 0, 0.2355, 0.3902], ["Se", "2a", 0, 0.2634, 0.6396], ["Se", "2a", 0, 0.2681, 0.1136], ["Se", "2a", 0, 0.466, 0.9261], ["Se", "2a", 0, 0.5186, 0.4671], ["Se", "2a", 0, 0.6577, 0.1256], ["Se", "2a", 0, 0.7044, 0.6746], ["Se", "2a", 0, 0.7825, 0.3681], ["Se", "2a", 0, 0.7995, 0.9195], ["Se", "2a", 0, 0.9838, 0.6777], ["O", "2a", 0, 0.005, 0.7652], ["O", "2a", 0, 0.0067, 0.8971], ["O", "2a", 0, 0.1043, 0.2502], ["O", "2a", 0, 0.1809, 0.6851], ["O", "2a", 0, 0.2682, 0.8483], ["O", "2a", 0, 0.2751, 0.0291], ["O", "2a", 0, 0.3118, 0.4448], ["O", "2a", 0, 0.4011, 0.7901], ["O", "2a", 0, 0.4801, 0.0143], ["O", "2a", 0, 0.4909, 0.1437], ["O", "2a", 0, 0.5988, 0.7865], ["O", "2a", 0, 0.6138, 0.4894], ["O", "2a", 0, 0.7252, 0.8585], ["O", "2a", 0, 0.7535, 0.0943], ["O", "2a", 0, 0.7862, 0.6208], ["O", "2a", 0, 0.8041, 0.2848], ["O", "2a", 0, 0.8913, 0.0323], ["O", "2a", 0, 0.9166, 0.55], ["O", "4b", 0.155, 0.1972, 0.133], ["O", "4b", 0.1553, 0.2494, 0.5767], ["O", "4b", 0.1559, 0.2569, 0.3305], ["O", "4b", 0.1568, 0.7279, 0.7292], ["O", "4b", 0.1565, 0.4745, 0.5166], ["O", "4b", 0.1561, 0.6155, 0.0794], ["O", "4b", 0.1579, 0.9643, 0.2678], ["O", "4b", 0.1604, 0.4012, 0.9171], ["O", "4b", 0.1591, 0.712, 0.3776], ["O", "4b", 0.161, 0.1325, 0.8357], ["O", "4b", 0.1627, 0.9191, 0.6727], ["O", "4b", 0.1632, 0.7704, 0.9696], ["O", "4b", 0.1672, 0.9842, 0.4143], ["O", "4b", 0.1667, 0.0908, 0.5238], ["O", "4b", 0.1681, 0.411, 0.2679], ["O", "4b", 0.1689, 0.0649, 0.0409], ["O", "4b", 0.1676, 0.5714, 0.2919], ["O", "4b", 0.1711, 0.4924, 0.665], ["O", "4b", 0.1999, 0.8737, 0.1485], ["O", "4b", 0.202, 0.7911, 0.505], ["O", "4b", 0.2165, 0.9001, 0.8294], ["O", "4b", 0.2226, 0.6103, 0.8993], ["O", "4b", 0.2367, 0.2866, 0.7423], ["O", "4b", 0.2386, 0.3875, 0.0798]], "relaxed_in": "r²SCAN+D4", "starting_structure": "a measured one from the Crystallography Open Database", "before_relaxation": {"space_group": "Pmn2_1", "cell": {"a": 8.269, "b": 16.655, "c": 19.232}, "sites": [["Li", "2a", 0, 0.0016, 0], ["Li", "2a", 0, 0.0117, 0.4862], ["Li", "2a", 0, 0.4912, 0.2506], ["Li", "2a", 0, 0.4953, 0.7346], ["Li", "4b", 0.216, 0.3392, 0.4954], ["Li", "4b", 0.223, 0.1666, 0.2443], ["Li", "4b", 0.234, 0.6741, 0.4864], ["Li", "4b", 0.235, 0.838, 0.2448], ["Mo", "4b", 0.2011, 0.8625, 0.5733], ["Mo", "4b", 0.2022, 0.8428, 0.0637], ["Mo", "4b", 0.2037, 0.0024, 0.8477], ["Mo", "4b", 0.2042, 0.6478, 0.8172], ["Mo", "4b", 0.2061, 0.4896, 0.0961], ["Mo", "4b", 0.2066, 0.3508, 0.8149], ["Se", "2a", 0, 0.0107, 0.2245], ["Se", "2a", 0, 0.1726, 0.8814], ["Se", "2a", 0, 0.2366, 0.3904], ["Se", "2a", 0, 0.2642, 0.6385], ["Se", "2a", 0, 0.2661, 0.1167], ["Se", "2a", 0, 0.4655, 0.9284], ["Se", "2a", 0, 0.5183, 0.4701], ["Se", "2a", 0, 0.6584, 0.1257], ["Se", "2a", 0, 0.7058, 0.6767], ["Se", "2a", 0, 0.7807, 0.3693], ["Se", "2a", 0, 0.7983, 0.9206], ["Se", "2a", 0, 0.9834, 0.6806], ["O", "2a", 0, 0.0039, 0.7673], ["O", "2a", 0, 0.0078, 0.8986], ["O", "2a", 0, 0.1024, 0.2551], ["O", "2a", 0, 0.1826, 0.6853], ["O", "2a", 0, 0.2693, 0.8493], ["O", "2a", 0, 0.274, 0.0322], ["O", "2a", 0, 0.3126, 0.4442], ["O", "2a", 0, 0.4021, 0.7925], ["O", "2a", 0, 0.4801, 0.0161], ["O", "2a", 0, 0.4916, 0.1455], ["O", "2a", 0, 0.5989, 0.7867], ["O", "2a", 0, 0.613, 0.4939], ["O", "2a", 0, 0.7242, 0.8604], ["O", "2a", 0, 0.7544, 0.0942], ["O", "2a", 0, 0.7878, 0.6239], ["O", "2a", 0, 0.8003, 0.2857], ["O", "2a", 0, 0.8915, 0.0326], ["O", "2a", 0, 0.9177, 0.5523], ["O", "4b", 0.1546, 0.1971, 0.1355], ["O", "4b", 0.1548, 0.2505, 0.578], ["O", "4b", 0.1555, 0.2572, 0.3317], ["O", "4b", 0.1561, 0.7279, 0.7305], ["O", "4b", 0.1567, 0.4736, 0.5182], ["O", "4b", 0.1572, 0.616, 0.0809], ["O", "4b", 0.157, 0.9625, 0.2691], ["O", "4b", 0.159, 0.4019, 0.92], ["O", "4b", 0.1586, 0.7119, 0.3798], ["O", "4b", 0.1604, 0.1331, 0.8372], ["O", "4b", 0.1613, 0.92, 0.6756], ["O", "4b", 0.162, 0.7701, 0.9706], ["O", "4b", 0.1678, 0.9822, 0.4151], ["O", "4b", 0.1704, 0.0925, 0.5247], ["O", "4b", 0.1696, 0.4099, 0.2693], ["O", "4b", 0.1714, 0.065, 0.0435], ["O", "4b", 0.1712, 0.5716, 0.2944], ["O", "4b", 0.172, 0.4907, 0.6656], ["O", "4b", 0.1996, 0.873, 0.1486], ["O", "4b", 0.2009, 0.7931, 0.5076], ["O", "4b", 0.217, 0.902, 0.8334], ["O", "4b", 0.2223, 0.6094, 0.8992], ["O", "4b", 0.2358, 0.2891, 0.7452], ["O", "4b", 0.2369, 0.3889, 0.0828]]}}, "measured": ["The calculation began from the structure of COD 4330274 (Inorganic Chemistry, 2012, doi:10.1021/ic301334c)."], "notes_on_the_results": {"notes": ["Relaxed Li₂Mo₂O₅(SeO₃)₂: space group Pmn2_1, 204 atoms in the primitive cell, 12.84 Å³ per atom, 4.11 g/cm³", "Neighbours: Li1 and Li4 have 4 O at 1.90 to 1.97 Å [LiO₄ tetrahedron, angles 95 to 114°]. Li2 and Li3 have 5 O at 1.97 to 2.08 Å [LiO₅ square pyramid]. Li5 and Li6 have 6 O at 2.02 to 2.34 Å. Li7 and Li8 have 6 O (5 at 1.96 to 2.25 and 1 at 2.51 to 2.52 Å). Mo1, Mo2, Mo3 and Mo6 have 6 O (2 at 1.70 to 1.72, 2 at 1.94 to 1.96 and 2 at 2.18 to 2.33 Å, the nearest two 102 to 104° apart) [MoO₆ octahedron, uneven bonds, angles 70 to 104°]. Mo4 and Mo5 have 6 O (2 at 1.70 to 1.72 and 4 at 1.95 to 2.31 Å, the nearest two 103 to 104° apart) [MoO₆ octahedron, uneven bonds, angles 71 to 104°]. Se1, Se2, Se3, Se4, Se5, Se6, Se7, Se8, Se9, Se10, Se11 and Se12 have 3 O at 1.62 to 1.78 Å [SeO₃ trigonal pyramid]. O1, O5, O9, O13, O14 and O15 have 1 Se at 1.70 to 1.71 Å and 2 Mo at 2.27 to 2.33 Å. O2, O8, O10, O11, O17 and O18 have 2 Mo at 1.94 to 1.96 Å and 1 Li at 1.96 to 2.08 Å. O3, O7, O12 and O16 have 1 Se at 1.63 to 1.64 Å and 2 Li at 2.13 to 2.15 Å. O4 and O6 have 1 Se at 1.62 Å and 2 Li at 2.51 to 2.52 Å. O19, O20, O21, O23, O25 and O27 have 1 Se at 1.76 to 1.78 Å, 1 Mo at 1.95 to 1.97 Å (Se–O–Mo 129 to 134°) and 1 Li at 2.22 to 2.34 Å. O22, O24, O26, O28, O29 and O30 have 1 Se at 1.71 to 1.72 Å, 1 Li at 2.01 to 2.14 Å and 1 Mo at 2.16 to 2.21 Å. O31, O32, O33, O34, O35, O36, O37, O38, O39, O40, O41 and O42 have 1 Mo at 1.70 to 1.72 Å and 1 Li at 1.90 to 2.08 Å. The shortest Li–Mo distance is 3.34 Å, Mo–Mo 3.34 Å and Li–Li 3.71 Å.", "Formation energy: −1.752 eV per atom, from bcc Li (space group Im-3m), bcc Mo (space group Im-3m), trigonal Se (space group P3_121) and O₂ molecules.", "Magnetism: no moments survive from a start with parallel spins.", "Band gap (r²SCAN+D4): 2.69 eV, indirect, from Γ to the zone-boundary point k = (0.5, 0.5, 0). The least direct gap is 2.72 eV, at the zone-boundary point k = (0.5, 0.5, 0). Here k is in the reciprocal axes of the conventional cell."]}, "run_times": {"this_calculation": ["The learned potential PET-MAD, first guess at the structure, which DFT may not use (204 atoms): 54 s on 4 vCPUs (Intel Xeon).", "r²SCAN+D4 single point, 2 runs (204 atoms): 4.2 min (16 k-points) and 6.5 min (4 k-points, spin-polarised) on 16 vCPUs.", "r²SCAN+D4 relaxation (204 atoms, 4 k-points, 8 steps): 5.8 min on 16 vCPUs (AMD EPYC).", "r²SCAN+D4 single point with band energies, 2 runs (204 atoms, 4 k-points): 3.1 min (bands at 15 k-points) and 7.2 min (bands at 21 k-points) on 16 vCPUs (AMD EPYC).", "Together these used 7.2 vCPU-hours."]}}